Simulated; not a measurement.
{"material": "5 layers of MoS₂, stacked as AbA BcB CbC AcA CbC", "series": ["5 layers of MoS₂: the stacking changes"], "method": "Plane-wave PAW DFT in VASP, with static nuclei and a dipole correction, for a free-standing stack. It's relaxed in r²SCAN+rVV10 at 380 eV and 12×12 k-points, and again in each of rev-vdW-DF2, optB86b-vdW and LDA, on that method's own lattice. The lattice is the lone layer's. HSE06-D3(BJ) gives single points on the r²SCAN+rVV10 structures, at 350 eV and 6×6 k-points. Levels are generalised Kohn–Sham ones, on the mesh and the lines of symmetry, or for HSE06 on its mesh and at the main method's edges and valleys. Spin–orbit coupling is left out unless it's named, and starts with spin were tried in r²SCAN+rVV10. Each layer's type of structure is assumed, and it may never have been made in that form. The stacking is chosen, and keeps its threefold symmetry. It needn't be the lowest. The FFT grids are set by hand, so that compared runs share them, and VASP warns wherever one is under its accurate size.", "definitions": "A stacking's letters are its planes' sites from the bottom, with capitals for the anions and a space between layers. Two layers are parallel if the sites run the same way from the first plane of each to its second. The binding energy is against the layers alone on the same lattice, per area of one interface, and a spacing is between the facing planes of atoms. The potential's step is the electrostatic potential in the vacuum above less that below, and so is positive where the dipole points up. An electron's vacuum level is that much higher below than above. The polarisation is the dipole per area, which is ε₀ times the step. The moved electrons are those that cross the middle of a gap as the layers are put together.", "known_errors": ["Against measurements, r²SCAN+rVV10's mean absolute error, as a share of their mean, is 16% for the steps of BN's and four dichalcogenides' parallel stacks of 2 to 6 layers (chiefly Wang et al., arXiv:2108.07659, and Cao et al., arXiv:2407.20303; 14 values, mostly too low; 18% in changes between like cases, with 13 of 16 the right way; mark met); 0.3% for hexagonal layers' lattice constants, against their bulk crystals' (11 values, mostly too high; 2.2% in changes between like cases, with 53 of 53 the right way; mark met); 1.6% for the distances between layers' middles, against their bulk crystals' (13 values, mostly too high; 3.4% in changes between like cases, with 67 of 67 the right way; mark met). The marks are our own, and were set beforehand.", "r²SCAN+rVV10's steps are 10% off measured ones in bilayers and 20% in thicker stacks, for BN and dichalcogenides. It puts MoS₂'s above those of WS₂, MoSe₂ and WSe₂, where the one study of all four puts it lowest.", "The LDA has no long-range dispersion. Its binding energies in an early sample of bilayers differ from r²SCAN+rVV10's by 34% (144 cases, mostly below, and 50% at worst).", "Band edges and gaps weren't checked against measurements. These methods' gaps, HSE06's included, are usually under a free layer's quasiparticle gap."], "layers": [{"layer": "MoS₂", "structure": "trigonal prismatic (H)", "r²SCAN+rVV10": {"own_lattice_constant_A": 3.171, "strain_percent": 0.0, "size_of_its_own_step_V": 0.0}}], "each_layer_against_the_one_below": ["parallel", "antiparallel", "parallel", "parallel"], "lattice_constant_A": {"r²SCAN+rVV10": 3.171, "rev-vdW-DF2": 3.163, "optB86b-vdW": 3.161, "LDA": 3.12}, "binding_energy_meV_per_A2": {"r²SCAN+rVV10": 22.19, "LDA": 12.66}, "spacings_from_the_bottom_A": {"r²SCAN+rVV10": [3.099, 3.11, 3.092, 3.101], "rev-vdW-DF2": [3.018, 3.04, 3.018, 3.019], "optB86b-vdW": [3.037, 3.058, 3.037, 3.038], "LDA": [2.893, 2.926, 2.898, 2.895]}, "potential's_step_mV": {"r²SCAN+rVV10": -54.6, "rev-vdW-DF2": -62.9, "optB86b-vdW": -59.1, "LDA": -84.4, "HSE06-D3(BJ)": -49.8}, "methods_agree_on_its_sign": "yes", "polarisation_pC_per_m": {"r²SCAN+rVV10": -0.483, "rev-vdW-DF2": -0.557, "optB86b-vdW": -0.523, "LDA": -0.747, "HSE06-D3(BJ)": -0.441}, "rise_of_the_mean_potential_at_the_atoms_from_each_layer_to_the_next_mV": {"r²SCAN+rVV10": [-47.2, 0.3, 55.6, -61.8], "rev-vdW-DF2": [-53.0, 0.1, 61.9, -70.1], "rev-vdW-DF2 with spin–orbit coupling": [-52.9, 0.1, 61.8, -70.0], "optB86b-vdW": [-50.3, 0.1, 58.1, -65.3], "LDA": [-68.7, -0.1, 81.6, -94.5], "HSE06": [-43.7, 0.2, 51.1, -56.4]}, "electrons_moved_up_across_each_gap_1e12_per_cm2": {"r²SCAN+rVV10": [1.69, 0.0, -1.8, 1.81]}, "gap_eV": {"r²SCAN+rVV10": 1.094, "rev-vdW-DF2": 0.947, "rev-vdW-DF2 with spin–orbit coupling": 0.93, "optB86b-vdW": 0.98, "LDA": 0.813, "HSE06": 1.505}, "valence_and_conduction_edges_against_the_vacuum_above_eV": {"r²SCAN+rVV10": [-5.537, -4.443], "rev-vdW-DF2": [-5.552, -4.605], "rev-vdW-DF2 with spin–orbit coupling": [-5.549, -4.619], "optB86b-vdW": [-5.524, -4.544], "LDA": [-5.451, -4.638], "HSE06": [-5.773, -4.268]}, "their_places": {"r²SCAN+rVV10": ["Γ, with 6%, 28%, 39%, 22% and 5% on the layers from the bottom", "K, with 0%, 0%, 0%, 100% and 0% on the layers from the bottom"], "rev-vdW-DF2 with spin–orbit coupling": ["Γ, with 6%, 28%, 39%, 22% and 5% on the layers from the bottom", "0.53 of the way from Γ to K, with 5%, 15%, 31%, 37% and 12% on the layers from the bottom"], "HSE06": ["Γ, with 6%, 27%, 39%, 23% and 5% on the layers from the bottom", "K, with 0%, 0%, 0%, 100% and 0% on the layers from the bottom"]}, "r²SCAN+rVV10_structure": {"cell_A": [[2.7463, -1.5856, 0.0], [2.7463, 1.5856, 0.0], [0.0, 0.0, 43.0]], "fractional_positions": {"S": "0.0000 0.0000 0.1745; 0.0000 0.0000 0.2470; 0.3333 0.3333 0.3191; 0.3333 0.3333 0.3916; 0.6667 0.6667 0.4639; 0.6667 0.6667 0.5364; 0.0000 0.0000 0.6083; 0.0000 0.0000 0.6808; 0.6667 0.6667 0.7529; 0.6667 0.6667 0.8254", "Mo": "0.3333 0.3333 0.2108; 0.6667 0.6667 0.3553; 0.3333 0.3333 0.5002; 0.6667 0.6667 0.6445; 0.3333 0.3333 0.7891"}}, "run_times": ["r²SCAN+rVV10 relaxation in VASP, 3 runs (3 atoms): 91 to 119 s each on 8 vCPUs (AMD EPYC).", "r²SCAN+rVV10 relaxation in VASP (15 atoms): 931 s on 16 vCPUs (AMD EPYC).", "r²SCAN+rVV10 single point and bands in VASP (15 atoms): 345 s on 32 vCPUs (AMD EPYC).", "rev-vdW-DF2 relaxation in VASP, 3 runs (3 to 15 atoms): 71 to 512 s each on 8 vCPUs (AMD EPYC).", "rev-vdW-DF2 single point and bands in VASP (15 atoms): 228 s on 16 vCPUs (Intel Xeon).", "rev-vdW-DF2 single point and bands with spin–orbit coupling in VASP (15 atoms): 1,459 s on 32 vCPUs (Intel Xeon).", "optB86b-vdW relaxation in VASP, 3 runs (3 to 15 atoms): 59 to 1,696 s each on 8 vCPUs (AMD EPYC).", "optB86b-vdW single point and bands in VASP (15 atoms): 308 s on 16 vCPUs (AMD EPYC).", "LDA relaxation in VASP, 3 runs (3 to 15 atoms): 29 to 817 s each on 8 vCPUs (AMD EPYC).", "LDA single point and bands in VASP (15 atoms): 143 s on 16 vCPUs (Intel Xeon).", "r²SCAN+rVV10 single points with spin in VASP (15 atoms): 1,024 s on 16 vCPUs (AMD EPYC).", "r²SCAN+rVV10 single points of the layers, together and alone, in VASP (15 atoms): 520 s on 16 vCPUs (Intel Xeon).", "HSE06-D3(BJ) single point in VASP (15 atoms): 1,123 s on 32 vCPUs (AMD EPYC)."]}